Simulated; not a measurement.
{"formula": "Zn2TiO4", "space_group": "P4_322", "property": "infrared spectrum", "method": {"name": "r²SCAN, from the harmonic vibrations at Γ and the Born charges", "program": "dft", "known_error": "In our tests of r²SCAN on 200 measured infrared and Raman lines of 41 crystals, half of the frequencies were within 1.6% and nine in ten within 7%, soft ones worst, but no intensity was compared with a measurement."}, "notes": ["By symmetry, the optical modes are 9A1 + 10B1 + 11B2, seen in Raman spectra alone; 11A2, seen in infrared spectra alone; and 20E, seen in both Raman and infrared spectra.", "The lines are at their harmonic, transverse frequencies. Stability away from Γ wasn't calculated. Only some are described one by one, mostly the strongest. Intensities are areas, averaged over directions and for a mole of the formula as it's written. A relative one has the largest as 100, and is null where symmetry forbids the line. Brackets give the direction of the field that is absorbed. Only the main shares of the kinetic energy are given. A line with no motion named may still stretch bonds.", "The remaining notes are on the crystal's structure and ground state.", "The gap in r²SCAN is typically 20 to 30% too narrow, by our tests."], "caution": "Some of these results are doubtful; see the notes after them.", "structure": {"cell": {"a": 6, "c": 8.38}, "sites": [["Zn", "4a", 0, 0.2432, 0], ["Zn", "4c", 0.2533, 0.2533, 0.625], ["Ti", "4b", 0.5, 0.2377, 0], ["O", "8d", 0.0244, 0.2647, 0.2502], ["O", "8d", 0.2651, 0.4845, 0.0168]], "relaxed_in": "r²SCAN", "starting_structure": "a measured one from the Crystallography Open Database"}, "values": {"infrared_active_lines": 31, "strongest_line_cm-1": 272, "its_intensity_km_per_mol": 1192, "total_intensity_km_per_mol": 7035, "highest_polar_longitudinal_frequency_cm-1": 720, "lines": [{"frequency_cm-1": 87, "symmetry": "E (⊥ c)", "relative_intensity": 0, "raman_active": true, "kinetic_energy": "Zn 69%, Ti 26%"}, {"frequency_cm-1": 237, "symmetry": "E (⊥ c)", "relative_intensity": 38, "raman_active": true, "kinetic_energy": "O 56%, Zn 27%, Ti 17%"}, {"frequency_cm-1": 272, "symmetry": "A2 (∥ c)", "relative_intensity": 100, "raman_active": false, "kinetic_energy": "O 40%, Zn 35%, Ti 25%"}, {"frequency_cm-1": 276, "symmetry": "E (⊥ c)", "relative_intensity": 89, "raman_active": true, "kinetic_energy": "O 61%, Zn 36%", "motion": "stretches Zn–O"}, {"frequency_cm-1": 353, "symmetry": "E (⊥ c)", "relative_intensity": 29, "raman_active": true, "kinetic_energy": "O 80%", "motion": "stretches Zn–O"}, {"frequency_cm-1": 368, "symmetry": "E (⊥ c)", "relative_intensity": 64, "raman_active": true, "kinetic_energy": "O 47%, Ti 42%"}, {"frequency_cm-1": 504, "symmetry": "A2 (∥ c)", "relative_intensity": 49, "raman_active": false, "kinetic_energy": "O 81%, Ti 16%", "motion": "stretches Zn–O and Ti–O"}, {"frequency_cm-1": 519, "symmetry": "E (⊥ c)", "relative_intensity": 39, "raman_active": true, "kinetic_energy": "O 86%"}, {"frequency_cm-1": 548, "symmetry": "E (⊥ c)", "relative_intensity": 55, "raman_active": true, "kinetic_energy": "O 91%", "motion": "stretches Zn–O"}, {"frequency_cm-1": 711, "symmetry": "A1", "relative_intensity": null, "raman_active": true, "kinetic_energy": "O 98%", "motion": "stretches Zn–O and Ti–O"}], "all_absorbing_lines_cm-1": [87, 91, 126, 129, 150, 151, 154, 169, 200, 212, 237, 243, 272, 276, 299, 301, 332, 353, 361, 368, 411, 413, 428, 465, 504, 519, 548, 556, 577, 640, 689], "their_relative_intensities": [0, 1, 9, 1, 3, 3, 2, 0, 6, 13, 38, 3, 100, 89, 7, 20, 7, 29, 4, 64, 0, 16, 1, 19, 49, 39, 55, 6, 1, 2, 3]}, "ground_state": {"method": "r²SCAN", "program": "dft", "energy_above_hull_meV_per_atom": 12, "magnetic_order": "none"}, "notes_on_the_results": {"notes": ["The second strongest line, at 276 cm⁻¹, is 89% as strong as the strongest, so a small error could make them change places.", "The Born charges, as means over directions and each element's atoms, are 2.35 for Zn, 5.17 for Ti and −2.47 for O."]}, "run_times": {"this_property": ["r²SCAN DFPT Γ-point phonons, permittivity and Born charges with their ground state (28 atoms, 64 k-points, 64-point k-mesh for the field's response in a reduced basis): 9.4 min on 16 vCPUs (AMD EPYC)."]}}